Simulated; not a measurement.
{"property": "capture of carriers at a defect's level", "host": "hafnon, HfSiO₄", "formula": "HfSiO4", "space_group": "I4_1/amd", "defect": "a vacancy of O", "symbol": "v_O", "level": "(-1/-2)", "series": ["Capture at the levels of v_O in hafnon, HfSiO₄", "Capture at the (-1/-2) level of v_O in hafnon, HfSiO₄, alone and with a neighbouring defect", "Capture at the (-1/-2) level of defects on a site of O in hafnon, HfSiO₄", "Capture at the (-1/-2) level of a vacancy on an anion's site, in several hosts"], "method": "Every value is calculated by DFT, and not measured, in our plane-wave PAW DFT code. Each is under its method's name: the screened hybrid HSE06; DD-r²SCAN, which is r²SCAN with a share of 1/ε∞ = 0.269 of unscreened exact exchange; the middle-range hybrid HISS; or plain r²SCAN, whose gap is too narrow. The cell has 180 sites, on r²SCAN's lattice, with one mean-value k-point and smooth cutoffs centred on 510 eV (HSE06 and HISS) and 540 eV (DD-r²SCAN and r²SCAN). Each charge's start came from a search of many sites, shapes and spins in r²SCAN and HSE06, on an earlier build. HSE06 relaxed those starts. To find two states that a downhill path joins, one charge's structure is then given the other charge and relaxed. Each method relaxed both states at those spins, and followed each along the line through the minima, with closed shells kept unpolarised. Lower electronic states were searched for at both minima's structures, and not at the other points. The points take a looser SCF tolerance than the default, which moved a test's energy by under 0.2 meV. Where the carrier leaves its orbital on the defect, the difference of the two curves is extended as a straight line. Levels have Kumagai and Oba's correction (Phys. Rev. B 89, 195205), and count from that method's own band edges. The ions beyond the cell are added, as a second vibration that a point charge displaces, to the relaxation energies, Huang–Rhys factors, light, barriers and cross-sections. Cross-sections follow Alkauskas, Yan and Van de Walle (Phys. Rev. B 90, 075202), on each method's anharmonic curves. All take HSE06's electron–phonon coupling with the bands within 26 meV of the edge, uncorrected for the cell's charge, and a point charge's Sommerfeld factor at HSE06's harmonic mean mass. That analysis is by our own code. There is no spin–orbit coupling, dispersion term, vibrational entropy or narrowing of the gap by vibrations.", "lab_check": {"result": "This kind missed most of the marks that were set before it was compared with measurements. Only its levels passed. The figures are HSE06's, mostly for Si, Ge and GaN, and no gate oxide or silicon nitride was checked.", "levels": "Passed in HSE06 and DD-r²SCAN, and missed in the other two. 55 of 57 were found, and missed by 0.13 eV on average (10% of the gap), and by up to 0.67. DD-r²SCAN's missed by 0.13, HISS's by 0.18 and r²SCAN's by 0.28. Differences within a host missed by 0.14 eV, which is 90% of their mean size, though those over 0.2 eV had the right sign in 93% of pairs. The only three in oxides (Ga₂O₃ and ZnO) were all about 0.4 eV too shallow (34 to 71% of their depth). HSE06's gaps of GaN and AlN are 8% too narrow, and the other hybrids' 5 to 16% too wide. Oxides' gaps may be further off.", "relaxation_energies": "Missed. 20 were too large by 0.17 eV on average (53% of the measured mean), as an offset and not a factor, and the other hybrids' were larger still. In GaN about 0.07 eV of that comes from how the measured ones are defined. Changes within a host were good to 28%, and those over 0.1 eV had the right sign in 96% of pairs. Ten phonon energies were 37% too low, largely as they leave out the ions beyond the cell.", "light": "Missed. All 16 energies were too low, by 0.45 eV on average (17%; DD-r²SCAN's missed by 12% and HISS's by 11%) and by up to 1.3 in ZnO, though changes over 0.2 eV within a host all had the right sign. Ten widths in GaN were within 11% on average, but their order was unreliable.", "cross_sections": "Missed badly. 30 of 44 got a value. The 16 that release under three times their relaxation energy were off by a median factor of 10, and by up to 10⁵. The other 14 were off by a median factor of about 6,000, and by up to 10¹⁰ or more, nearly all too low, as were all 7 at attractive centres.", "barriers": "Missed. The cross-sections' own had a value for only 11, which missed by 0.02 eV on average, or as much as their size. Of the 16 classical barriers on the curves, 8 were under 0.1 eV, and the rest were 0.12 to 2.3 eV. So a high barrier or a small cross-section here doesn't show that the real capture is slow."}, "known_error": "A random sample, of 69 levels of 25 defects, was repeated in HSE06 in a cell about twice as large, at one k-point. In gaps over 2 eV the levels moved by 0.3% of the gap on average, the relaxation energies by 1.5% of their mean and the barriers by 5% of theirs. In narrower gaps those were 1.3%, 7% and 27%, the last mostly in a few cases. Cross-sections typically moved under twofold, but at worst by over 10⁵ (in Ge). By the later, fuller set of those repeats, about one in nine distances between the minima, and one in seven Huang–Rhys factors, moved by 10% or more. Searching 26 crossings in all coordinates changed their barriers by about 20% of their mean, and lowered 5 by over 0.1 eV. In a small cell, VASP's HSE06 repeated 172 sums of the two relaxation energies to 0.3% of their mean in the wider gaps, and to 0.5% in the narrower. In one more it ended in another electronic state, and was 55% higher. A barrier that rests on an extended curve is rough. Searching 61 defects again, with three times the random moves, found a lower state at 7 of their 183 stable charges (4%).", "definitions": "Q is the mass-weighted distance along the straight line from the higher charge's minimum (x = 0) to the lower's (x = 1). A charge's relaxation energy is its energy at the other's structure above its own minimum. Its phonon energy is from the cell's curvature along Q about that minimum, and its Huang–Rhys factor counts the phonons in its relaxation. A barrier on the curves is the least classical energy at which the two states meet, with the carrier at its band's edge. Tunnelling or a crossing off the line can make a real activation energy far lower, and a repulsive centre's field adds to it. Marcus's is (released − λ)²/4λ, for the mean relaxation energy λ, where the two are within twofold. A capture is inverted if it releases more than the final charge's relaxation energy. Light's energies are vertical ones, between the level and that band's edge. They're given where they lie in the gap and both charges keep the carrier on the defect, and don't show that it glows. A width is at half height, for a Gaussian. It takes one vibration along the line for all those in the cell, and so is narrower than they would give wherever soft and stiff ones both take part. A cross-section is for direct capture by many phonons alone, into one final structure, and is the coefficient over √(3kT/m), with the density-of-states mass. It leaves out capture through excited or hydrogen-like states, other vibrations, Auger capture and light, so a real one can be far larger. The carrier is taken to be in its band, though many oxides trap holes by themselves. A host's atom between the sites, with an empty site beside it, has sometimes just swung aside by about 1 Å, with its bonds whole. A small v is a vacancy.", "notes_with_values_in_HSE06_unless_they_name_another_method": ["Some of these results are doubtful; see the notes after them."], "band_gap_eV": {"HSE06": 7.24, "DD-r²SCAN": 8.59, "HISS": 8.21, "r²SCAN": 5.99}, "level_above_valence_band_eV": {"HSE06": 6.3, "DD-r²SCAN": 7.16, "HISS": 7.09, "r²SCAN": 5.47}, "distance_between_the_minima_u½Å": {"HSE06": 3.32, "DD-r²SCAN": 3.42, "HISS": 3.42, "r²SCAN": 3.33}, "longest_move_of_an_atom_Å": {"HSE06": 0.22, "DD-r²SCAN": 0.23, "HISS": 0.23, "r²SCAN": 0.23}, "part_of_each_relaxation_energy_from_ions_beyond_the_cell_eV": 0.31, "states": [{"charge": -1, "net_spin_μB": 1, "structure_in_HSE06": "A 3-fold site of O is empty. Of the host's other atoms, these have drawn together: Si–Hf from 3.61 to 2.91 Å.", "relaxation_energy_eV": {"HSE06": 1.04, "DD-r²SCAN": 1.07, "HISS": 1.09, "r²SCAN": 0.99}, "phonon_energy_meV": {"HSE06": 23, "DD-r²SCAN": 23, "HISS": 23, "r²SCAN": 22}, "Huang_Rhys_factor": {"HSE06": 35.0, "DD-r²SCAN": 37.0, "HISS": 37.0, "r²SCAN": 35.0}}, {"charge": -2, "net_spin_μB": 0, "structure_in_HSE06": "A 3-fold site of O is empty. Of the host's other atoms, these have drawn together: Si–Hf from 3.61 to 2.68 Å. Of the host's other atoms, these have drawn apart: O–Hf from 2.26 to 3.00 Å.", "relaxation_energy_eV": {"HSE06": 1.03, "DD-r²SCAN": 1.09, "HISS": 1.11, "r²SCAN": 0.92}, "phonon_energy_meV": {"HSE06": 25, "DD-r²SCAN": 25, "HISS": 26, "r²SCAN": 24}, "Huang_Rhys_factor": {"HSE06": 32.0, "DD-r²SCAN": 34.0, "HISS": 34.0, "r²SCAN": 28.0}}], "electron_capture": {"reaction": "v_O(-1) + e⁻ → v_O(-2)", "centre": "repulsive", "energy_released_eV": {"HSE06": 0.95, "DD-r²SCAN": 1.42, "HISS": 1.12, "r²SCAN": 0.52}, "barrier_on_the_curves_eV": {"HSE06": 0.0, "DD-r²SCAN": 0.03, "HISS": 0.0, "r²SCAN": 0.05}, "Marcus's_barrier_eV": {"HSE06": 0.0, "DD-r²SCAN": 0.03, "HISS": 0.0, "r²SCAN": 0.05}, "emitted_light_eV": {"DD-r²SCAN": 0.33}, "absorbed_light_that_frees_the_carrier_eV": {"HSE06": 1.98, "DD-r²SCAN": 2.49, "HISS": 2.21, "r²SCAN": 1.51}, "doubts_on_the_cross_section": "A point charge overstates the repulsion of so heavy or weakly screened a carrier.", "direct_multiphonon_cross_section_at_300_K_cm²": {"HSE06": 8.7e-19, "DD-r²SCAN": 5.2e-19, "HISS": 9.7e-19, "r²SCAN": 1.6e-19}, "its_range_among_the_hybrids_in_decades": 0.3, "in_HSE06": {"coupling_eV_per_u½Å": 0.012, "coupling_taken_at": "v_O(-2)", "Sommerfeld_factor_at_300_K": 8.7e-05, "coefficient_at_300_K_cm³_per_s": 4.1e-12, "cross_section_cm²": {"150 K": 5.9e-20, "450 K": 2.8e-18}, "its_activation_energy_near_300_K_eV": 0.08}}, "hole_capture": {"reaction": "v_O(-2) + h⁺ → v_O(-1)", "centre": "attractive", "energy_released_eV": {"HSE06": 6.3, "DD-r²SCAN": 7.16, "HISS": 7.09, "r²SCAN": 5.47}, "barrier_on_the_curves_eV": {"HSE06": "over 2.5", "DD-r²SCAN": "over 2.5", "HISS": "over 2.5", "r²SCAN": "over 2.5"}, "Marcus's_barrier_eV": {"HSE06": "over 2.5", "DD-r²SCAN": "over 2.5", "HISS": "over 2.5", "r²SCAN": "over 2.5"}, "emitted_light_eV": {"HSE06": 5.26, "DD-r²SCAN": 6.1, "HISS": 6.0, "r²SCAN": 4.48}, "its_width_at_0_K_eV": {"HSE06": 0.51, "DD-r²SCAN": 0.51, "HISS": 0.51, "r²SCAN": 0.5}, "absorbed_light_that_frees_the_carrier_eV": {"DD-r²SCAN": 8.25, "HISS": 8.19}, "doubts_on_the_cross_section": "In HSE06 the capture releases over three times its relaxation energy, where one vibration gives far too little, and other routes usually take over. The coupling is that of one of several orbitals of nearly the same energy, so the carrier's own may differ. An attractive centre often captures much faster through its hydrogen-like states.", "direct_multiphonon_cross_section_at_300_K_cm²": {"HSE06": "under 1e-24", "DD-r²SCAN": "under 1e-24", "HISS": "under 1e-24", "r²SCAN": "under 1e-24"}, "in_HSE06": {"coupling_eV_per_u½Å": 0.001, "coupling_taken_at": "v_O(-1)", "Sommerfeld_factor_at_300_K": 42.0}}, "agreement_between_methods": {"the_level_lies": {"in the gap's upper half": "HSE06, DD-r²SCAN, HISS and r²SCAN"}, "the_lower_barrier_on_the_curves_is": {"the electron's": "HSE06, DD-r²SCAN, HISS and r²SCAN"}, "the_electron's_capture_is": {"not inverted": "HSE06 and r²SCAN", "inverted": "DD-r²SCAN and HISS"}, "the_hole's_capture_is": {"inverted": "HSE06, DD-r²SCAN, HISS and r²SCAN"}, "range_of_λ_among_the_hybrids_as_percent_of_its_mean": 6}, "atoms_in_HSE06": {"orbital_that_takes_the_carrier": "By Löwdin's projections at x = 0.5 and one k-point, which can make like atoms differ, it has 46% on Hf1 (mostly d), 25% on Hf2 (mostly d) and 9% on Si1 (mostly p), and 1% on the half of the atoms that is furthest from the defect.", "bonds_and_near_distances_that_change_most_Å_from_-1_to_-2": ["O8–Hf1 2.427 → 2.714", "O9–Hf1 2.764 → 2.998", "Si1–Hf1 2.905 → 2.675", "Hf2–Hf1 3.348 → 3.124", "Hf3–O8 2.212 → 2.141", "O5–Hf1 2.245 → 2.311", "O6–Hf1 2.246 → 2.311", "Hf2–O7 2.121 → 2.165"], "shortest_distances_between_a_vacancy's_neighbours_Å": ["Si–Hf 2.91 → 2.68 (3.61 in the perfect crystal)", "Si–Hf 2.95 → 2.95 (2.99 in the perfect crystal)", "Hf–Hf 3.35 → 3.12 (3.61 in the perfect crystal)"], "columns": "atom | place at x = 0, in Å from the defect's middle | move to x = 1, in Å | moments at x = 0 and 1, in μB | Bader charges likewise", "nearest_atoms": ["Si1 | 0.00 -0.93 -0.99 | 0.00 0.04 -0.02 | 0.09 0.00 | 1.86 1.79", "Hf1 | 0.00 1.69 0.28 | 0.00 -0.22 -0.02 | 0.41 0.00 | 2.43 2.06", "O1 | 0.00 -2.28 0.01 | 0.00 -0.01 -0.03 | 0.00 0.00 | -1.55 -1.54", "Hf2 | 0.00 -1.22 1.94 | 0.00 0.04 -0.02 | 0.24 0.00 | 2.62 2.40", "O2 | 0.00 0.86 2.33 | 0.00 0.01 0.05 | 0.04 0.00 | -1.57 -1.56", "O3 | 1.21 -1.17 -2.15 | 0.01 -0.05 -0.03 | 0.01 0.00 | -1.52 -1.51", "O4 | -1.21 -1.17 -2.15 | -0.01 -0.05 -0.03 | 0.01 0.00 | -1.52 -1.51", "O5 | 1.24 2.08 -1.56 | 0.02 0.03 -0.01 | 0.03 0.00 | -1.55 -1.56", "O6 | -1.24 2.08 -1.56 | -0.02 0.03 -0.01 | 0.03 0.00 | -1.55 -1.56", "O7 | 0.00 -3.30 2.31 | 0.00 -0.01 -0.01 | 0.01 0.00 | -1.54 -1.55", "O8 | 0.00 4.10 0.03 | 0.00 0.07 0.02 | 0.01 0.00 | -1.55 -1.55", "O9 | 0.00 3.36 2.47 | 0.00 0.05 0.06 | 0.01 0.00 | -1.55 -1.55", "Hf3 | 0.00 5.30 1.89 | 0.00 0.00 -0.02 | 0.00 0.00 | 2.84 2.84"]}, "curves_in_HSE06": {"columns": "x | Q in u½Å | the cell's energy in eV above its own minimum, of v_O(-1) | of v_O(-2). Brackets mark a point that the curve leaves out, as one charge's electrons are changing their state there or before it, and a dash one that wasn't obtained.", "points": ["-2.34 | -7.76 | 3.064 | –", "-1.51 | -5.01 | 1.250 | –", "-0.96 | -3.19 | 0.586 | (2.021)", "-0.45 | -1.49 | 0.132 | 1.358", "0.00 | 0.00 | 0.000 | 0.726", "0.25 | 0.83 | 0.043 | 0.428", "0.50 | 1.66 | 0.175 | 0.199", "0.75 | 2.49 | 0.403 | 0.052", "1.00 | 3.32 | 0.731 | 0.000", "1.42 | 4.70 | 1.522 | 0.157", "1.81 | 5.99 | 2.568 | 0.619", "2.19 | 7.27 | 3.920 | 1.418", "2.58 | 8.55 | 5.643 | 2.620"]}, "host_crystal": {"primitive_cell_Å": ["3.2906 3.2906 2.9854", "-3.2906 -3.2906 2.9854", "3.2906 -3.2906 -2.9854"], "supercell_matrix": [[3, 1, 1], [-1, 0, 2], [-2, -3, -2]], "nearest_image_Å": 13.7, "means_over_directions_in_r²SCAN": {"optical_permittivity": 3.72, "static_permittivity": 11.6, "mean_longitudinal_optical_phonon_meV": 95}, "masses_of_one_band_and_valley_in_HSE06": {"electron": {"density_of_states": 6.1, "harmonic_mean": 2.6}, "hole": {"density_of_states": 3.6, "harmonic_mean": 2.3}}}, "notes_on_the_results": {"notes_with_values_in_HSE06_unless_they_name_another_method": ["v_O(-1) is never the lowest charge (a negative U), by at least 0.06 eV: 0 and -2 are equal at 6.35 eV from the valence band's edge.", "In the search for starts v_O(-2) had another spin within 0.1 eV, so its spin is undecided.", "In r²SCAN the search's lowest v_O(-2) had a net spin of 2 μB, but that method's values here are at HSE06's spin.", "At its own structure v_O(-2) has a lower electronic state than the one whose values are given: by 0.05 eV in DD-r²SCAN (net spin 0 μB) and 0.04 eV in r²SCAN (net spin 0 μB).", "At the other charge's structure v_O(-2) has a lower electronic state than the one whose values are given: by 0.12 eV in HSE06 (net spin 2 μB), 0.20 eV in DD-r²SCAN (net spin 2 μB), 0.14 eV in HISS (net spin 2 μB) and 0.14 eV in r²SCAN (net spin 2 μB)."]}, "run_times": ["HSE06 relaxation and search for lower electronic states in our DFT code, 3 runs (179 atoms): 28 to 77 s each on one H200.", "HSE06 in our DFT code: both charges' relaxations, the points of both curves, and the searches for lower electronic states (179 atoms): 308 s on one H200.", "HSE06 relaxation of the perfect supercell, and band edges in the primitive cell, in our DFT code (180 atoms): 23 s on one H200.", "HSE06 electron–phonon couplings with the band edges in our DFT code (179 atoms): 263 s on one H100.", "DD-r²SCAN in our DFT code: both charges' relaxations, the points of both curves, and the searches for lower electronic states (179 atoms): 1,062 s on one H100.", "DD-r²SCAN relaxation of the perfect supercell, and band edges in the primitive cell, in our DFT code (180 atoms): 21 s on one H200.", "HISS in our DFT code: both charges' relaxations, the points of both curves, and the searches for lower electronic states (179 atoms): 418 s on one H100.", "HISS relaxation of the perfect supercell, and band edges in the primitive cell, in our DFT code (180 atoms): 57 s on one H200.", "r²SCAN in our DFT code: both charges' relaxations, the points of both curves, and the searches for lower electronic states (179 atoms): 2,436 s on 32 vCPUs (AMD EPYC).", "r²SCAN relaxation of the perfect supercell, and band edges in the primitive cell, in our DFT code (180 atoms): 29 s on 32 vCPUs (AMD EPYC)."]}